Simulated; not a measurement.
{"formula": "BaSr3O4", "space_group": "Pm-3m", "property": "refractive index and optical absorption", "method": {"name": "r²SCAN by independent particles, moved to HSE06's gap, without excitons, local fields, phonons or spin–orbit coupling", "program": "dft", "known_error": "In our tests on 54 crystals with direct gaps over 1.2 eV, it missed the refractive index measured below the gap by 3% on average, while Abbe numbers were about a quarter too high, and absorption near the edge was often only half the measured."}, "notes": ["The onsets share the error of HSE06's gap. In our tests on 150 semiconductors to which it gave 1 to 4 eV, HSE06 missed the measured gap by 0.3 eV on average, and was up to about 1 eV too narrow in ionic ones.", "The remaining notes are on the crystal's structure and ground state.", "The gap in r²SCAN is typically 20 to 30% too narrow, by our tests."], "caution": "Some of these results are doubtful; see the notes after them.", "values": {"refractive_index_at_long_wavelengths": 1.85, "electronic_permittivity": 3.43, "refractive_index_at_589_nm": 1.89, "abbe_number": 34, "onset_of_direct_absorption_at_1_per_μm_eV": 4.29, "onset_above_band_gap_eV": 0.37, "onset_of_direct_absorption_at_10_per_μm_eV": 5.1, "direct_absorption_at_589_nm_per_μm": 0, "efficiency_of_an_ideal_solar_cell_0.5_μm_thick_by_direct_absorption_percent": 0.0}, "structure": {"cell": {"a": 5.272}, "sites": [["Ba", "1a", 0, 0, 0], ["Sr", "3c", 0, 0.5, 0.5], ["O", "1b", 0.5, 0.5, 0.5], ["O", "3d", 0.5, 0, 0]], "relaxed_in": "r²SCAN", "starting_structure": "a calculated one from the Materials Project"}, "ground_state": {"method": "r²SCAN", "program": "dft", "energy_above_hull_meV_per_atom": 43, "magnetic_order": "none"}, "notes_on_the_results": {"notes": ["Every transition is moved up by 1.00 eV, which makes the least direct gap 3.93 eV, as in HSE06. That is also its band gap.", "The transition across r²SCAN's least direct gap, at Γ, is weak: its Kane energy 2|p|²/m is 0.15 eV, as a mean over polarisations. Several states lie at each end, and the Kane energy is summed over those at one end. The first transition at that point whose mean Kane energy is 1 eV or more lies 0.76 eV higher.", "Direct absorption that is under 1 per μm, but can still matter in a thick piece, begins at the least direct gap of 3.93 eV.", "Up to 11 eV, the mean ε₂, smoothed, has peaks of 3.9 at 9.2 eV and 5.3 at 10.6 eV.", "Spin–orbit coupling, which is left out, narrows the least direct gap by 0.12 eV, and may move the onsets by as much.", "The remaining notes are on the crystal's structure and ground state.", "Another structure of this formula, one from Alexandria in space group Cmmm, lies 17 meV per atom below the crystal."]}, "run_times": {"this_property": ["HSE06 single point with band energies (8 atoms, 54 k-points, bands at 2 k-points): 10 s on 16 vCPUs (AMD EPYC).", "r²SCAN single point with independent-particle optics, 2 runs (8 atoms, 108 k-points): 6 s (1 k-point for the optics, 35 empty bands) and 38 s (50 empty bands) on 4 vCPUs (AMD EPYC).", "Together these used 5.6 vCPU-minutes."]}}